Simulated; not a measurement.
{"formula": "La2Mg4NiRu", "space_group": "Amm2", "property": "relaxed structure and formation energy", "method": {"name": "r²SCAN", "program": "dft", "known_error": "On alloys and other crystals with few anions or none in our tests, it missed measured formation enthalpies by 0.05 eV per atom and volumes by 1.5% on average. Its competing phases and elements may have used any of our builds. Put on one zero, their energies agreed within 0.13 meV per atom in nine of ten, but about one magnetic run in fifty ended in another state."}, "notes": ["A learned potential took the relaxation's first steps, and DFT finished it. No distortion of lower symmetry was looked for, except any that an order of spins or orbitals brings, so the crystal may be unstable against one.", "The hull is built from a list of measured and predicted phases of these elements, in the same method. Most of those were relaxed by a learned potential and then loosely by DFT, which in a few left the potential's cell as it was.", "In our tests the cohesive energies of 22 transition metals missed by 0.4 eV per atom on average, and a compound carries its elements' errors in proportion.", "The states at the Fermi level are averaged over about 0.1 eV.", "A label such as La1 counts that element's sites, in the structure's order.", "Our list of phases has no other structure of this formula, so none was compared."], "structure": {"cell": {"a": 8.758, "b": 3.983, "c": 10.411}, "sites": [["La", "2a", 0, 0, 0], ["La", "2b", 0.5, 0, 0.1404], ["Mg", "4c", 0.1917, 0, 0.7223], ["Mg", "4c", 0.3064, 0, 0.4146], ["Ni", "2a", 0, 0, 0.3013], ["Ru", "2b", 0.5, 0, 0.8221]], "relaxed_in": "r²SCAN", "before_relaxation": {"source": "a calculated one from the Open Quantum Materials Database", "space_group": "Amm2", "cell": {"a": 8.445, "b": 4.203, "c": 10.179}, "sites": [["La", "2a", 0, 0, 0], ["La", "2b", 0.5, 0, 0.1236], ["Mg", "4c", 0.1929, 0, 0.7166], ["Mg", "4c", 0.3035, 0, 0.4064], ["Ni", "2a", 0, 0, 0.288], ["Ru", "2b", 0.5, 0, 0.8366]]}}, "values": {"formation_energy_eV_per_atom": -0.183, "energy_above_hull_meV_per_atom": 28, "cohesive_energy_eV_per_atom": 3.39, "band_gap_eV": 0.0, "states_at_fermi_level_per_eV_per_atom": 0.63, "unenhanced_sommerfeld_coefficient_mJ_per_K2_per_mol_of_atoms": 1.49, "density_g_per_cm3": 4.89, "volume_Å3_per_atom": 22.7, "magnetic_order": "none", "dimensions_of_bonding": 3, "is_polar": true, "nearest_neighbours_Å": {"Mg–Ni": 2.73, "La–Ru": 2.75, "Mg–Ru": 2.79, "La–Ni": 2.87}, "neighbours": {"La1": "3 Ni (2 at 2.87 and 1 at 3.14 Å), 10 Mg (2 at 3.34, 4 at 3.46 and 4 at 3.48 Å) and 2 La at 3.98 Å", "La2": "3 Ru (2 at 2.75 and 1 at 3.31 Å, the nearest two 93° apart), 10 Mg (2 at 3.32, 4 at 3.46 and 4 at 3.52 Å) and 2 La at 3.98 Å", "Mg1": "2 Ni at 2.73 Å, 1 Ru at 2.89 Å, 4 Mg (2 at 3.00 and 2 at 3.36 Å) and 5 La (1 at 3.34, 2 at 3.46 and 2 at 3.48 Å)", "Mg2": "2 Ru at 2.79 Å, 1 Ni at 2.93 Å, 4 Mg (2 at 3.00, 1 at 3.36 and 1 at 3.39 Å) and 5 La (1 at 3.32, 2 at 3.46 and 2 at 3.52 Å)", "Ni": "6 Mg (4 at 2.73 and 2 at 2.93 Å) and 3 La (2 at 2.87 and 1 at 3.14 Å)", "Ru": "3 La (2 at 2.75 and 1 at 3.31 Å) and 6 Mg (4 at 2.79 and 2 at 2.89 Å)"}, "shortest_distances_of_other_pairs_Å": {"Ni–Ni": 3.98, "Ru–Ru": 3.98}, "lowest_mixture_of_other_formulas": [{"formula": "LaMg2Ni", "space_group": "Cmcm", "share_of_atoms": 0.5, "formation_energy_eV_per_atom": -0.208, "structure_is_from": "the Materials Project"}, {"formula": "LaMg2Ru", "space_group": "Pnma", "share_of_atoms": 0.5, "formation_energy_eV_per_atom": -0.213, "structure_is_by_analogy": true}], "energy_above_that_mixture_meV_per_atom": 28}, "notes_on_the_results": {"notes": ["The formation energy is relative to double hcp La, hcp Mg, ferromagnetic fcc Ni and hcp Ru.", "No lower state came from starting with parallel or opposed spins."]}, "run_times": {"relaxation_and_ground_state": ["The learned potential PET-OMat, first guess at the structure, which DFT may not use (8 atoms): 8 s on 4 vCPUs (AMD EPYC).", "r²SCAN single point, 6 runs (8 atoms): from 15 s (192 k-points, light settings) to 37 s (600 k-points) on 4 vCPUs (AMD EPYC), summing to 2.5 min.", "r²SCAN single point, 4 runs (16 atoms, 96 k-points, spin-polarised, light settings): 13 to 37 s each on 16 vCPUs (AMD EPYC), summing to 1.8 min.", "r²SCAN relaxation (8 atoms, 240 k-points, 9 steps): 22 s on 16 vCPUs (AMD EPYC).", "r²SCAN single point with band energies (8 atoms, 240 k-points, bands at 242 k-points): 19 s on 16 vCPUs (AMD EPYC).", "Together these used 50 vCPU-minutes."]}}